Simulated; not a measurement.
{"formula": "Sc4Ni2CuGa", "space_group": "R-3m", "property": "plasma frequency and Fermi velocity", "method": {"name": "r²SCAN", "program": "The DFT code and BoltzTraP2 26.3.1", "known_error": "In our tests on 28 metals, its plasma frequencies missed the measured ones by 13% in the median and were mostly too high, most of all in the magnets Fe and FeSn, at 1.7 and 2.6 times the measured."}, "notes": ["BoltzTraP2 interpolated the bands from 1248 irreducible k-points. The sums over the Fermi surface are at 300 K, without spin–orbit coupling. The plasma frequency is Drude's, unscreened. All electrons are taken to have one mean free path λ, which isn't calculated. Correlations that make electrons heavier are left out."], "structure": {"cell": {"a": 4.549, "c": 22.366}, "sites": [["Sc", "6c", 0, 0, 0.122], ["Sc", "6c", 0, 0, 0.3727], ["Ni", "6c", 0, 0, 0.2466], ["Cu", "3a", 0, 0, 0], ["Ga", "3b", 0, 0, 0.5]], "relaxed_in": "r²SCAN", "starting_structure": "a calculated one from the Alexandria database"}, "values": {"plasma_frequency_eV": 4.16, "rms_fermi_velocity_1e5_m_per_s": 4.36, "resistivity_times_mean_free_path_1e-16_ohm_m2": 12.8, "lowest_plasma_frequency_eV": 4.08, "highest_plasma_frequency_eV": 4.2, "resistivity_times_mean_free_path_along_best_axis_1e-16_ohm_m2": 12.6, "resistivity_times_mean_free_path_along_worst_axis_1e-16_ohm_m2": 13.2}, "ground_state": {"method": "r²SCAN", "program": "dft", "energy_above_hull_meV_per_atom": 23, "magnetic_order": "none"}, "notes_on_the_results": {"notes": ["The plasma frequency is 4.20 eV in the ab plane and 4.08 along c, with a root mean square of 4.16. On their own k-mesh, these sums have 0.58 states per eV and atom at the Fermi level.", "The resistivity times λ is 12.6 × 10⁻¹⁶ Ω m² in the ab plane and 13.2 along c, with a harmonic mean of 12.8."]}, "run_times": {"this_property": ["r²SCAN single point with band energies (8 atoms, 392 k-points, bands at 58 k-points): 16 s on 4 vCPUs (AMD EPYC).", "r²SCAN single point with band energies, 6 runs (8 atoms, 392 k-points): from 10 s (bands at 169 k-points) to 23 s (bands at 1,248 k-points) on 16 vCPUs (AMD EPYC), summing to 88 s.", "BoltzTraP2, band interpolation and Boltzmann transport, 4 runs (8 atoms, 5 bands): from 4 s (58 irreducible k-points) to 12 s (1,248 irreducible k-points) on 4 vCPUs (AMD EPYC), summing to 25 s.", "Together these used 26 vCPU-minutes."]}}